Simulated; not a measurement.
{"formula": "FrYbMnSe3", "space_group": "Cmcm", "property": "plasma frequency and Fermi velocity", "method": {"name": "r²SCAN+rVV10", "program": "The DFT code and BoltzTraP2 26.3.1", "known_error": "In our tests on 28 metals, its plasma frequencies missed the measured ones by 13% in the median and were mostly too high, most of all in the magnets Fe and FeSn, at 1.7 and 2.6 times the measured."}, "notes": ["BoltzTraP2 interpolated the bands from 714 irreducible k-points. The sums over the Fermi surface are at 300 K, without spin–orbit coupling. The plasma frequency is Drude's, unscreened. All electrons are taken to have one mean free path λ, which isn't calculated. Correlations that make electrons heavier are left out.", "These are the figures of the magnetic order that is given, and can change much with that order.", "The remaining notes are on the crystal's structure and ground state.", "One compound that might be among its lowest competing phases, FrYb₃Se₅ (structure by analogy, space group Pnma, with 36 atoms in its primitive cell), went uncalculated, so the energy above the hull may be too low.", "Nearly all the compounds of Fr from which the hull is built are copies of like elements' compounds, so a missing competing phase is likelier than usual.", "r²SCAN binds trivalent Yb too weakly, by about 0.6 eV for each Yb atom beyond its usual error, and divalent YbCl₂ by 0.4, in our tests against measurement. It also puts Yb's filled 4f levels too high, which narrows the gap of a compound of divalent Yb or closes it.", "r²SCAN+rVV10 can give a metal moments that are too large, or that the real one lacks, and can choose the wrong order."], "caution": "Some of these results are doubtful; see the notes after them.", "structure": {"cell": {"a": 4.176, "b": 16.001, "c": 11.019}, "sites": [["Fr", "4c", 0, 0.262, 0.25], ["Yb", "4a", 0, 0, 0], ["Mn", "4c", 0, 0.5435, 0.25], ["Se", "4c", 0, 0.9522, 0.25], ["Se", "8f", 0, 0.3835, 0.5539]], "relaxed_in": "r²SCAN+rVV10", "starting_structure": "a guess, made by putting other elements into another crystal's structure, with its cell estimated from like compounds, by learned potentials and a fit to DFT's volumes"}, "values": {"plasma_frequency_eV": 1.12, "rms_fermi_velocity_1e5_m_per_s": 1.54, "resistivity_times_mean_free_path_1e-16_ohm_m2": 78.8, "lowest_plasma_frequency_eV": 0.18, "highest_plasma_frequency_eV": 1.41, "resistivity_times_mean_free_path_along_best_axis_1e-16_ohm_m2": 46.3, "resistivity_times_mean_free_path_along_worst_axis_1e-16_ohm_m2": null, "spin_polarisation_of_current_percent": 100}, "ground_state": {"method": "r²SCAN+rVV10", "program": "dft", "energy_above_hull_meV_per_atom": 0, "magnetic_order": "ferrimagnetic", "kind_of_order_is_decided_in_this_method": false}, "notes_on_the_results": {"notes": ["The plasma frequency is 1.41 eV along a, 1.32 along c and 0.18 along b, with a root mean square of 1.12.", "The resistivity times λ is 46.3 × 10⁻¹⁶ Ω m² along a, 62.8 along c and 1800 along b, with a harmonic mean of 78.8. A product of over 999 isn't given as a value, since it is only rough, and the k-mesh's noise can make it far too low.", "The mean plasma frequency is 1.12 eV for the majority spin and 0.00 eV for the minority spin, which add in squares. In these sums the two spins have 0.62 and 0.00 states per eV and atom. With one relaxation time, the current's spin polarisation is 100%, in favour of the majority spin.", "A plasma frequency under 0.2 eV may be mostly the k-mesh's noise.", "The remaining notes are on the crystal's structure and ground state.", "The magnetic order is undecided, since the lowest states are too close to rank with confidence.", "With an open 4f shell on Yb, the crystal may really have a gap: in our tests r²SCAN left none in NaYbS₂, to which HSE06 gave 2.2 eV.", "Spin–orbit coupling takes the ground state's density of states at the Fermi level from 0.56 to 0.91 per eV per atom. So large a change may come from a sharp peak, and is then unreliable."]}, "run_times": {"this_property": ["r²SCAN+rVV10 single point with band energies, 8 runs (12 atoms, 288 k-points, spin-polarised): from 5.0 min (bands at 357 k-points) to 12 min (bands at 320 k-points) on 16 vCPUs, summing to 73 min.", "BoltzTraP2, band interpolation and Boltzmann transport, 4 runs (12 atoms, 8 bands): from 2 s (54 irreducible k-points) to 6 s (714 irreducible k-points) on 4 vCPUs, summing to 12 s.", "Together these used 20 vCPU-hours."]}}